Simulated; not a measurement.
{"property": "core-level binding energies and their shifts (XPS)", "surface": "bare GaN(10-10)", "species": "AlMe2Cl (chlorodimethylaluminium), after a reaction on the surface. It is split into CH3AlCl (bonded to the surface's Ga and N) and CH3 (bonded to the surface's Ga). Within the adsorbate 1 Al–C bond opened.", "structure_from": "r²SCAN+rVV10 in our DFT code relaxed it, after a search with a learned potential. That search was for the whole adsorbate and met this product on the way, so other products may lie lower, and the barrier to it wasn't calculated. In that functional it lies at -3.60 eV from the clean slab and the free adsorbate.", "series": ["Core levels of the products of the adsorption of the methylaluminium chlorides on bare GaN(10-10), changing the number of Cl", "Core levels of the products of the adsorption of compounds of Al on bare GaN(10-10), changing the ligands", "Core levels of the products of the adsorption of AlMe2Cl on the bare nonpolar faces of hexagonal semiconductors, changing the compound", "Core levels of the products of the adsorption of AlMe2Cl on GaN(10-10), changing how the surface is ended"], "slab": "The slab was cut from the bulk crystal, with 4 bilayers and a bare, relaxed back. The lowest 2 are held. Here its cell has 48 Ga, 48 N, Al, 2 C, 6 H and Cl in all, on 0.99 nm², which makes 1.01 of the added species per nm².", "definition": "A binding energy is the energy that takes one electron out of that atom's core shell, with the other electrons relaxed and the nuclei held, as in the main line of an X-ray photoelectron spectrum (XPS). It counts from the clean face's vacuum level, with the substrate's own lines held where they are on the clean face, as spectra are aligned in practice. A measured spectrum counts from the sample's Fermi level, and so lies several eV lower, so it's the distances between the lines here, the substrate's included, that compare with one. A shift is this line less the other, so that a positive one is a higher binding energy. Its initial-state part is the change in the depth of the shell's Kohn–Sham level without a hole, and its final-state part is the rest, which is negative where the hole is better screened. Satellites, multiplets and vibrations are left out.", "method": "Plane-wave PAW DFT in VASP 6.6.1, in r²SCAN, HSE06 and PBEsol, all on that one structure, with a cutoff of 450 eV, real-space projectors, Gaussian smearing of 0.05 eV, the Γ point, and the Coulomb kernel cut off across the vacuum. The PAW files are Ga_d, N_GW, Al_GW, C, H and Cl_GW. Each energy is the difference of two self-consistent total energies, with and without the hole (ΔSCF). The hole is spherical and has no spin, and the rest of the core is frozen. The runs have no spin. The electron leaves the slab. Our own classical correction turns the thin slab, with a hole in every cell, into a thick solid with one hole. It treats the hole as a charge in a layered dielectric (after Komsa and Pasquarello, Phys. Rev. Lett. 110, 095505, 2013), whose permittivity is the slab's own answer to a field in r²SCAN. With a hole the bands' fillings are held, with few or no empty bands, so VASP's warnings of too few bands and of their order are expected. The energy is minimised until a step gains under 3 meV, or for at most 16 steps (twice, if those still gain over 30), in PBEsol from the ground state's orbitals, and then in each other functional from the last one's. That aims at the state which grows out of the ground state, though where the hole pulls an empty level down, electrons can drift into it. Charges are Bader's, from critic2, and count the hole's own. They're only a rough guide to a shift, since a hole makes its atom's basin swell, and the border between two atoms of one element moves easily. So a species' gain of Bader electrons overstates what the hole draws from the slab, most of all where its atom is bonded to the surface. A bond here is a distance within about 0.4 Å of the sum of two covalent radii. For H that is 0.3 Å, so a line's fragment may be named without an H that bridges to the surface.", "scale": "The calculation gives only differences, so each functional is made to match one measured line of each element, which no shift depends on: Al 2p3/2 at 72.7 eV from the Fermi level in aluminium (as given by Preobrajenski et al., 2021), with HSE06 made to match r²SCAN on AlCl3 gas instead; Cl 2p3/2 at 207.39 eV in HCl gas (as given by Beach, 1985); C 1s at 290.84 eV in CH4 gas (as given by Wang and Chong, 2025); Ga 2p3/2 at 1116.4 eV from the Fermi level in gallium (as given by the X-Ray Data Booklet), with HSE06 made to match r²SCAN on GaMe3 gas instead; N 1s at 405.52 eV in NH3 gas (as given by Jana and Herbert, 2023). ", "known_errors": "Our lab check was on OH, water and small molecules on oxides, half of them on TiO₂. r²SCAN missed 14 measured shifts between two lines of one element in one sample by 0.30 eV on average, or 11% of their mean size (HSE06 by 0.31 eV and PBEsol by 0.29 eV), and by 1.1 at most, and had the right sign in 14 of the 14 of 0.2 eV or more. It missed 4 distances between lines of unlike elements by 0.34 eV on average, or 0.16% (HSE06 by 0.26 eV and PBEsol by 0.53 eV), and by 0.5 at most. That met our own marks. It had no case like this one, with such a species on this sort of substrate, so these values' errors may be larger. The scale of Al and Ga is set in a metallic crystal, and carries over to other materials less well. On such scales r²SCAN's binding energies of gases were off from measurements by -0.1 to +0.1 eV for Sn, -1.2 to -0.3 eV for Ti, -1.1 to -0.3 eV for Cr, +0.3 to +0.4 eV for Fe and +0.2 to +0.9 eV for Co (at most 0.3%), and no other element was tested. A distance between such a line and another element's has that error too, and shifts between like compounds should be surer. On the molecules by which we chose the PAW files, r²SCAN's shifts differed on average from those of all-electron PySCF, whose whole core relaxes, by 0.15 eV for Al (6%; 6 molecules; 0.09 eV in the final-state part alone), 0.09 eV for Cl (3%; 7 molecules; 0.03 eV in the final-state part alone), 0.05 eV for C (1%; 10 molecules; 0.03 eV in the final-state part alone), 0.04 eV for Ga (2%; 4 molecules; 0.29 eV in the final-state part alone) and 0.04 eV for N (1%; 8 molecules; 0.02 eV in the final-state part alone). In tests on a few insulators and semiconductors, a line moved by 0.03 eV on average and 0.16 at most with the holes twice as far apart, at the same coverage (21 holes, in PBEsol); by 0.03 eV on average and 0.10 at most with a thicker slab (9 holes, in PBEsol); by 0.01 eV on average and 0.08 at most with a finer k-mesh (15 holes, in PBEsol); by 0.03 eV on average and 0.13 at most with a cutoff of 600 eV and exact projectors (9 holes, in r²SCAN). Between our thin slabs of one compound, the distance of the substrate's own lines from each other varies by up to about 0.4 eV (0.7 in SrTiO₃). No shift of a surface species from a free molecule was checked against measurements, and such a one also has the error of the face's vacuum level. The lines are for this coverage, and include the field of the species in the other cells. In three PBEsol tests outside metals, a quarter of the coverage moved a line by 0.14 to 0.37 eV, or 14 to 27% of the species' change to the vacuum level. A line also depends on its structure: bonds 0.02 Å shorter moved one molecule's Hf 4f by 0.22 eV.", "substrate": {"about": "Its own lines are of a hole on one atom near the clean slab's middle, which is only 5 Å under its outermost atoms, moved by their initial-state shifts to the mean of that element's atoms there.", "binding_energy_eV": {"Ga 2p3/2": {"r²SCAN": 1121.56, "HSE06": 1121.52, "PBEsol": 1121.49}, "N 1s": {"r²SCAN": 401.79, "HSE06": 401.79, "PBEsol": 402.08}}, "electronic_permittivity_in_the_slab's_middle_in_r²SCAN": 5.9, "change_of_the_vacuum_level_from_the_clean_face's_in_r²SCAN_eV": 0.11}, "lines": [{"line": "Al 2p3/2", "atom": "Al1", "which_is": "Al in CH3AlCl, bonded to C and Cl, and to 2 N and Ga of the surface", "atoms_like_it_with_itself": 1, "bond_lengths_ang": {"C": [1.94], "Cl": [2.3], "surface N": [1.94, 1.96], "surface Ga": [2.54]}, "height_over_the_clean_face's_outermost_heavy_atom_ang": 1.4, "binding_energy_eV": {"r²SCAN": 78.9, "HSE06": 78.8, "PBEsol": 78.79}, "shifts": [{"from": "free AlMe2Cl's Al bonded to 2 C and Cl", "eV": {"r²SCAN": -1.55, "HSE06": -1.63, "PBEsol": -1.58}, "initial-state_part_in_r²SCAN_eV": 0.29, "final-state_part_in_r²SCAN_eV": -1.84}], "in_r²SCAN": {"bader_charge_without_and_with_the_hole_e": [2.34, 2.42], "species'_gain_of_bader_electrons_with_the_hole": 0.45, "correction_for_the_hole's_images_already_included_eV": 3.39}}, {"line": "Cl 2p3/2", "atom": "Cl2", "which_is": "Cl in CH3AlCl, bonded to Al, and to Ga of the surface", "atoms_like_it_with_itself": 1, "bond_lengths_ang": {"Al": [2.3], "surface Ga": [2.47]}, "height_over_the_clean_face's_outermost_heavy_atom_ang": 2.0, "binding_energy_eV": {"r²SCAN": 204.48, "HSE06": 204.42, "PBEsol": 204.47}, "shifts": [{"from": "free AlMe2Cl's Cl bonded to Al", "eV": {"r²SCAN": -0.88, "HSE06": -0.9, "PBEsol": -0.9}, "initial-state_part_in_r²SCAN_eV": 1.05, "final-state_part_in_r²SCAN_eV": -1.93}], "in_r²SCAN": {"bader_charge_without_and_with_the_hole_e": [-0.75, -0.02], "species'_gain_of_bader_electrons_with_the_hole": 0.22, "correction_for_the_hole's_images_already_included_eV": 3.42}}, {"line": "C 1s", "atom": "C3", "which_is": "C in CH3, bonded to 3 H, and to Ga of the surface", "atoms_like_it_with_itself": 1, "bond_lengths_ang": {"H": [1.09, 1.09, 1.09], "surface Ga": [1.97]}, "height_over_the_clean_face's_outermost_heavy_atom_ang": 2.0, "binding_energy_eV": {"r²SCAN": 288.08, "HSE06": 288.02, "PBEsol": 288.21}, "shifts": [{"from": "free AlMe2Cl's C bonded to 3 H and Al", "eV": {"r²SCAN": -1.83, "HSE06": -1.92, "PBEsol": -1.79}, "initial-state_part_in_r²SCAN_eV": -0.1, "final-state_part_in_r²SCAN_eV": -1.73}], "in_r²SCAN": {"bader_charge_without_and_with_the_hole_e": [-0.42, -1.24], "species'_gain_of_bader_electrons_with_the_hole": 0.38, "correction_for_the_hole's_images_already_included_eV": 3.48}}, {"line": "C 1s", "atom": "C4", "which_is": "C in CH3AlCl, bonded to 3 H and Al", "atoms_like_it_with_itself": 1, "bond_lengths_ang": {"H": [1.09, 1.09, 1.09], "Al": [1.94]}, "height_over_the_clean_face's_outermost_heavy_atom_ang": 3.1, "binding_energy_eV": {"r²SCAN": 288.41, "HSE06": 288.4, "PBEsol": 288.53}, "shifts": [{"from": "free AlMe2Cl's C bonded to 3 H and Al", "eV": {"r²SCAN": -1.5, "HSE06": -1.54, "PBEsol": -1.47}, "initial-state_part_in_r²SCAN_eV": -0.12, "final-state_part_in_r²SCAN_eV": -1.38}], "in_r²SCAN": {"bader_charge_without_and_with_the_hole_e": [-0.72, -1.39], "species'_gain_of_bader_electrons_with_the_hole": 0.19, "correction_for_the_hole's_images_already_included_eV": 3.73}}, {"line": "Ga 2p3/2", "atom": "Ga5", "which_is": "surface Ga bonded to 4 N, and to Al of the species", "atoms_like_it_with_itself": 1, "bond_lengths_ang": {"N": [1.88, 1.92, 1.94, 1.99], "species Al": [2.54]}, "height_over_the_clean_face's_outermost_heavy_atom_ang": -1.1, "binding_energy_eV": {"r²SCAN": 1121.81, "HSE06": 1121.76, "PBEsol": 1121.71}, "shifts": [{"from": "the substrate's own line", "eV": {"r²SCAN": 0.24, "HSE06": 0.25, "PBEsol": 0.22}, "initial-state_part_in_r²SCAN_eV": 0.26, "final-state_part_in_r²SCAN_eV": -0.02}], "in_r²SCAN": {"bader_charge_without_and_with_the_hole_e": [1.56, 1.87], "correction_for_the_hole's_images_already_included_eV": 3.11}}, {"line": "N 1s", "atom": "N6", "which_is": "surface N bonded to 3 Ga, and to Al of the species", "atoms_like_it_with_itself": 2, "bond_lengths_ang": {"Ga": [1.94, 2.0, 2.02], "species Al": [1.96]}, "height_over_the_clean_face's_outermost_heavy_atom_ang": 0.2, "binding_energy_eV": {"r²SCAN": 401.64, "HSE06": 401.65, "PBEsol": 401.9}, "shifts": [{"from": "the substrate's own line", "eV": {"r²SCAN": -0.15, "HSE06": -0.14, "PBEsol": -0.18}, "initial-state_part_in_r²SCAN_eV": -0.23, "final-state_part_in_r²SCAN_eV": 0.08}], "in_r²SCAN": {"bader_charge_without_and_with_the_hole_e": [-1.8, -1.45], "range_of_the_like_atoms'_initial-state_shifts_from_this_one_eV": [0.0, 0.24], "correction_for_the_hole's_images_already_included_eV": 3.19}}, {"line": "Ga 2p3/2", "atom": "Ga7", "which_is": "surface Ga bonded to 3 N, and to C of the species", "atoms_like_it_with_itself": 1, "bond_lengths_ang": {"N": [1.99, 2.0, 2.02], "species C": [1.97]}, "height_over_the_clean_face's_outermost_heavy_atom_ang": 0.2, "binding_energy_eV": {"r²SCAN": 1121.59, "HSE06": 1121.54, "PBEsol": 1121.51}, "shifts": [{"from": "the substrate's own line", "eV": {"r²SCAN": 0.03, "HSE06": 0.03, "PBEsol": 0.02}, "initial-state_part_in_r²SCAN_eV": -0.1, "final-state_part_in_r²SCAN_eV": 0.13}], "in_r²SCAN": {"bader_charge_without_and_with_the_hole_e": [1.48, 1.77], "correction_for_the_hole's_images_already_included_eV": 3.22}}, {"line": "Ga 2p3/2", "atom": "Ga8", "which_is": "surface Ga bonded to 3 N, and to Cl of the species", "atoms_like_it_with_itself": 1, "bond_lengths_ang": {"N": [1.83, 1.93, 1.94], "species Cl": [2.47]}, "height_over_the_clean_face's_outermost_heavy_atom_ang": -0.1, "binding_energy_eV": {"r²SCAN": 1122.07, "HSE06": 1122.07, "PBEsol": 1121.96}, "shifts": [{"from": "the substrate's own line", "eV": {"r²SCAN": 0.51, "HSE06": 0.55, "PBEsol": 0.47}, "initial-state_part_in_r²SCAN_eV": 0.4, "final-state_part_in_r²SCAN_eV": 0.11}], "in_r²SCAN": {"bader_charge_without_and_with_the_hole_e": [1.58, 1.86], "correction_for_the_hole's_images_already_included_eV": 3.15}}], "agreement_of_the_functionals": {"shifts_whose_sign_they_agree_on": 7, "shifts_whose_sign_they_disagree_on": 0, "other_shifts_within_0.1_eV_of_zero_in_one_or_more": 1, "their_mean_span": "0.06 eV, or 7% of the shifts' mean size"}, "clean_face's_top_atoms'_binding_energies_in_r²SCAN_eV": ["N bonded to 3 Ga, 0.0 Å deep: 400.98", "Ga bonded to 3 N, 0.3 Å deep: 1122.21", "Ga bonded to 4 N, 0.8 Å deep: 1121.22", "N bonded to 4 Ga, 0.9 Å deep: 402.21"], "structure": {"about": "In Å, with z along the outward normal. The atoms with lines are numbered, and the rest of the species and the slab's nearest atoms follow.", "cell_ang": [[10.845, 0.0, 0.0], [-4.937, 9.095, 0.0], [0.0, 0.0, 23.0]], "atoms": ["Al1 0.00 0.00 0.00", "Cl2 -1.47 1.66 0.61", "C3 3.21 -1.62 0.59", "C4 0.21 -1.00 1.65", "Ga5 -0.05 0.42 -2.50", "N6 1.43 0.52 -1.24", "Ga7 2.59 -1.13 -1.21", "Ga8 -2.71 2.05 -1.49", "H 3.00 -0.84 1.31", "H 4.29 -1.79 0.54", "H 2.77 -2.56 0.94", "H 0.62 -2.01 1.51", "H -0.78 -1.10 2.08", "H 0.85 -0.51 2.39", "N -3.64 3.63 -1.41", "N 0.25 -0.20 -4.25", "N -0.99 2.09 -2.41", "N -3.75 0.60 -2.23", "N -1.05 -0.88 -1.37", "N 4.24 -0.92 -2.30", "Ga 2.67 1.83 -2.11", "N 1.51 -2.42 -2.29", "N -0.84 5.12 -1.45", "Ga -2.55 4.93 -2.22", "Ga 0.25 6.47 -2.19", "Ga 1.34 1.17 -5.06", "Ga -5.33 3.38 -2.18", "Ga -1.49 -0.37 -5.06", "Ga -0.25 -2.54 -1.71", "Ga -0.01 3.55 -1.69", "Ga -1.34 2.71 -4.22", "Ga 1.21 -1.90 -4.17", "Ga -4.09 1.17 -4.15", "Ga 5.29 0.51 -1.64", "Ga -2.85 -1.11 -2.16", "N 1.80 3.57 -2.26", "Ga 3.94 -0.36 -4.14", "N 2.98 1.34 -4.07"]}, "run_times": ["the ground state of a slab in VASP, in PBEsol and then r²SCAN and then HSE06, with its answer to a field (106 atoms): 1,557 s on 16 vCPUs (Intel Xeon).", "a core hole of a slab in VASP, in PBEsol and then r²SCAN and then HSE06, 8 runs (106 atoms): 719 to 1,336 s each on 16 vCPUs (AMD EPYC, Intel Xeon)."]}